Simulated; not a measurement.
{"series": "Core levels of the products of the adsorption of Ta(NMe2)5 on metals with adsorbed O", "what_changes": "the metal, with its usual cover of O", "about": "These values are gathered from the members' own records, and the series may have further members that aren't given here. A pair of members is compared in the methods that have both. The methods disagree on it if two put it in opposite orders, each by more than any stated margin, and it's otherwise too close to tell if one is within that margin. Signs are counted likewise. A percentage is null where the mean size is within the margin. Agreement between methods doesn't show that they're right.", "quantities": [{"quantity": "Ta 4f7/2 binding energy from the Fermi level, in eV", "methods_and_checks": ["Plane-wave PAW DFT in VASP 6.6.1, as the difference of total energies with and without a core hole, corrected on a surface for the hole's periodic images. Each functional takes the same structure, which r²SCAN+rVV10 in our DFT code relaxed, mostly from a learned potential's proposal. Each element's binding energies are tied to one measured line, so the functionals' agreement on their size shows little, and it's their changes between members that test them. The runs have a frozen core, and on our test molecules r²SCAN's 2p shifts of Al, Si, P and S were on average 6 to 7% larger than all-electron PySCF's, by up to 0.6 eV, and some metals' were off by as large a share or more. A small shift whose initial- and final-state parts nearly cancel can be off by a larger one. A member with unlike atoms of an element gives the sort that its note names. Unless the quantity names an element, that atom can be of another element from one member to the next, as the one that binds comes first. Outside metals each face has its own zero, its vacuum level, so a change of binding energy between faces includes that of their potentials, and spectra wouldn't show it as it stands. Members can differ in their site and coverage, and their own records have the known errors."], "members": [{"member": "Mo(110), with half a layer of O in threefold hollows (2×1)", "note": "4f7/2 of Ta in C8H24N4Ta, bonded to 4 N, and to 2 O of the surface; its sort is unchecked against measurements", "r²SCAN": 25.25, "RPBE": 24.93, "PBEsol": 24.8}, {"member": "Ir(111), with a quarter layer of O in fcc hollows (2×2)", "note": "4f7/2 of Ta in C10H28N5Ta, bonded to 5 N, and to O of the surface; its sort is unchecked against measurements", "r²SCAN": 24.37, "RPBE": 24.07, "PBEsol": 23.9}], "agreement": {"margin": 0.1, "all methods": {"on_each_member's_sign": {"agree": 2, "disagree": 0}, "on_each_pair's_order": {"agree": 1, "disagree": 0}}, "RPBE against r²SCAN": {"on_each_member's_sign": {"agree": 2, "disagree": 0}, "on_each_pair's_order": {"agree": 1, "disagree": 0}, "mean_difference": -0.31, "mean_absolute_difference_as_percent_of_the_mean_size": 1.2, "mean_absolute_difference_in_changes_between_members_as_percent_of_their_mean_size": 2.3}, "PBEsol against r²SCAN": {"on_each_member's_sign": {"agree": 2, "disagree": 0}, "on_each_pair's_order": {"agree": 1, "disagree": 0}, "mean_difference": -0.46, "mean_absolute_difference_as_percent_of_the_mean_size": 1.9, "mean_absolute_difference_in_changes_between_members_as_percent_of_their_mean_size": 2.3}}}, {"quantity": "shift from free Ta(NMe2)5's Ta bonded to 5 N, in eV", "methods_and_checks": ["Plane-wave PAW DFT in VASP 6.6.1, as the difference of total energies with and without a core hole, corrected on a surface for the hole's periodic images. Each functional takes the same structure, which r²SCAN+rVV10 in our DFT code relaxed, mostly from a learned potential's proposal. Each element's binding energies are tied to one measured line, so the functionals' agreement on their size shows little, and it's their changes between members that test them. The runs have a frozen core, and on our test molecules r²SCAN's 2p shifts of Al, Si, P and S were on average 6 to 7% larger than all-electron PySCF's, by up to 0.6 eV, and some metals' were off by as large a share or more. A small shift whose initial- and final-state parts nearly cancel can be off by a larger one. A member with unlike atoms of an element gives the sort that its note names. Unless the quantity names an element, that atom can be of another element from one member to the next, as the one that binds comes first. Outside metals each face has its own zero, its vacuum level, so a change of binding energy between faces includes that of their potentials, and spectra wouldn't show it as it stands. Members can differ in their site and coverage, and their own records have the known errors."], "members": [{"member": "Mo(110), with half a layer of O in threefold hollows (2×1)", "note": "4f7/2 of Ta in C8H24N4Ta, bonded to 4 N, and to 2 O of the surface; counted from free Ta(NMe2)5's Ta bonded to 5 N; its sort is unchecked against measurements", "r²SCAN": 0.97, "RPBE": 0.83, "PBEsol": 1.06}, {"member": "Ir(111), with a quarter layer of O in fcc hollows (2×2)", "note": "4f7/2 of Ta in C10H28N5Ta, bonded to 5 N, and to O of the surface; counted from free Ta(NMe2)5's Ta bonded to 5 N; its sort is unchecked against measurements", "r²SCAN": 0.7, "RPBE": 0.53, "PBEsol": 0.73}], "agreement": {"margin": 0.1, "all methods": {"on_each_member's_sign": {"agree": 2, "disagree": 0}, "on_each_pair's_order": {"agree": 1, "disagree": 0}}, "RPBE against r²SCAN": {"on_each_member's_sign": {"agree": 2, "disagree": 0}, "on_each_pair's_order": {"agree": 1, "disagree": 0}, "mean_difference": -0.155, "mean_absolute_difference_as_percent_of_the_mean_size": 18.6, "mean_absolute_difference_in_changes_between_members_as_percent_of_their_mean_size": 11.1}, "PBEsol against r²SCAN": {"on_each_member's_sign": {"agree": 2, "disagree": 0}, "on_each_pair's_order": {"agree": 1, "disagree": 0}, "mean_difference": 0.06, "mean_absolute_difference_as_percent_of_the_mean_size": 7.2, "mean_absolute_difference_in_changes_between_members_as_percent_of_their_mean_size": 22.2}}}, {"quantity": "N 1s binding energy from the Fermi level, in eV", "methods_and_checks": ["Plane-wave PAW DFT in VASP 6.6.1, as the difference of total energies with and without a core hole, corrected on a surface for the hole's periodic images. Each functional takes the same structure, which r²SCAN+rVV10 in our DFT code relaxed, mostly from a learned potential's proposal. Each element's binding energies are tied to one measured line, so the functionals' agreement on their size shows little, and it's their changes between members that test them. The runs have a frozen core, and on our test molecules r²SCAN's 2p shifts of Al, Si, P and S were on average 6 to 7% larger than all-electron PySCF's, by up to 0.6 eV, and some metals' were off by as large a share or more. A small shift whose initial- and final-state parts nearly cancel can be off by a larger one. A member with unlike atoms of an element gives the sort that its note names. Unless the quantity names an element, that atom can be of another element from one member to the next, as the one that binds comes first. Outside metals each face has its own zero, its vacuum level, so a change of binding energy between faces includes that of their potentials, and spectra wouldn't show it as it stands. Members can differ in their site and coverage, and their own records have the known errors."], "members": [{"member": "Mo(110), with half a layer of O in threefold hollows (2×1)", "note": "1s of N in C2H6N, bonded to 2 C, and to 2 Mo of the surface; its sort is unchecked against measurements", "r²SCAN": 398.34, "RPBE": 398.4, "PBEsol": 398.58}, {"member": "Ir(111), with a quarter layer of O in fcc hollows (2×2)", "note": "1s of N in C10H28N5Ta, bonded to 2 C and Ta; the mean of 3 at 397.75 and 1 at 397.49 in r²SCAN; its sort is unchecked against measurements", "r²SCAN": 397.69, "RPBE": 397.75, "PBEsol": 397.88}], "agreement": {"margin": 0.1, "all methods": {"on_each_member's_sign": {"agree": 2, "disagree": 0}, "on_each_pair's_order": {"agree": 1, "disagree": 0}}, "RPBE against r²SCAN": {"on_each_member's_sign": {"agree": 2, "disagree": 0}, "on_each_pair's_order": {"agree": 1, "disagree": 0}, "mean_difference": 0.06, "mean_absolute_difference_as_percent_of_the_mean_size": 0.0, "mean_absolute_difference_in_changes_between_members_as_percent_of_their_mean_size": 0.0}, "PBEsol against r²SCAN": {"on_each_member's_sign": {"agree": 2, "disagree": 0}, "on_each_pair's_order": {"agree": 1, "disagree": 0}, "mean_difference": 0.215, "mean_absolute_difference_as_percent_of_the_mean_size": 0.1, "mean_absolute_difference_in_changes_between_members_as_percent_of_their_mean_size": 7.7}}}, {"quantity": "shift from free Ta(NMe2)5's N bonded to 2 C and Ta, in eV", "methods_and_checks": ["Plane-wave PAW DFT in VASP 6.6.1, as the difference of total energies with and without a core hole, corrected on a surface for the hole's periodic images. Each functional takes the same structure, which r²SCAN+rVV10 in our DFT code relaxed, mostly from a learned potential's proposal. Each element's binding energies are tied to one measured line, so the functionals' agreement on their size shows little, and it's their changes between members that test them. The runs have a frozen core, and on our test molecules r²SCAN's 2p shifts of Al, Si, P and S were on average 6 to 7% larger than all-electron PySCF's, by up to 0.6 eV, and some metals' were off by as large a share or more. A small shift whose initial- and final-state parts nearly cancel can be off by a larger one. A member with unlike atoms of an element gives the sort that its note names. Unless the quantity names an element, that atom can be of another element from one member to the next, as the one that binds comes first. Outside metals each face has its own zero, its vacuum level, so a change of binding energy between faces includes that of their potentials, and spectra wouldn't show it as it stands. Members can differ in their site and coverage, and their own records have the known errors."], "members": [{"member": "Mo(110), with half a layer of O in threefold hollows (2×1)", "note": "1s of N in C2H6N, bonded to 2 C, and to 2 Mo of the surface; counted from free Ta(NMe2)5's N bonded to 2 C and Ta (the mean of 5 such atoms, at 402.88 eV in r²SCAN, which lie from 402.74 to 403.32); its sort is unchecked against measurements", "r²SCAN": 0.55, "RPBE": 0.48, "PBEsol": 0.68}, {"member": "Ir(111), with a quarter layer of O in fcc hollows (2×2)", "note": "1s of N in C10H28N5Ta, bonded to 2 C and Ta; the mean of 3 at 0.58 and 1 at 0.32 in r²SCAN; counted from free Ta(NMe2)5's N bonded to 2 C and Ta (the mean of 5 such atoms, at 402.88 eV in r²SCAN, which lie from 402.74 to 403.32); its sort is unchecked against measurements", "r²SCAN": 0.51, "RPBE": 0.39, "PBEsol": 0.56}], "agreement": {"margin": 0.1, "all methods": {"on_each_member's_sign": {"agree": 2, "disagree": 0}, "on_each_pair's_order": {"agree": 0, "disagree": 0, "too_close_to_tell": 1}}, "RPBE against r²SCAN": {"on_each_member's_sign": {"agree": 2, "disagree": 0}, "on_each_pair's_order": {"agree": 0, "disagree": 0, "too_close_to_tell": 1}, "mean_difference": -0.095, "mean_absolute_difference_as_percent_of_the_mean_size": 17.9, "mean_absolute_difference_in_changes_between_members_as_percent_of_their_mean_size": null}, "PBEsol against r²SCAN": {"on_each_member's_sign": {"agree": 2, "disagree": 0}, "on_each_pair's_order": {"agree": 0, "disagree": 0, "too_close_to_tell": 1}, "mean_difference": 0.09, "mean_absolute_difference_as_percent_of_the_mean_size": 17.0, "mean_absolute_difference_in_changes_between_members_as_percent_of_their_mean_size": null}}}, {"quantity": "C 1s binding energy from the Fermi level, in eV", "methods_and_checks": ["Plane-wave PAW DFT in VASP 6.6.1, as the difference of total energies with and without a core hole, corrected on a surface for the hole's periodic images. Each functional takes the same structure, which r²SCAN+rVV10 in our DFT code relaxed, mostly from a learned potential's proposal. Each element's binding energies are tied to one measured line, so the functionals' agreement on their size shows little, and it's their changes between members that test them. The runs have a frozen core, and on our test molecules r²SCAN's 2p shifts of Al, Si, P and S were on average 6 to 7% larger than all-electron PySCF's, by up to 0.6 eV, and some metals' were off by as large a share or more. A small shift whose initial- and final-state parts nearly cancel can be off by a larger one. A member with unlike atoms of an element gives the sort that its note names. Unless the quantity names an element, that atom can be of another element from one member to the next, as the one that binds comes first. Outside metals each face has its own zero, its vacuum level, so a change of binding energy between faces includes that of their potentials, and spectra wouldn't show it as it stands. Members can differ in their site and coverage, and their own records have the known errors."], "members": [{"member": "Mo(110), with half a layer of O in threefold hollows (2×1)", "note": "1s of C in C2H6N, bonded to 3 H and N; the mean of 1 at 285.21 and 1 at 285.28 in r²SCAN; its sort is unchecked against measurements", "r²SCAN": 285.25, "RPBE": 285.24, "PBEsol": 285.21}, {"member": "Ir(111), with a quarter layer of O in fcc hollows (2×2)", "note": "1s of C in C10H28N5Ta, bonded to N, and to 3 Ir of the surface; its sort is unchecked against measurements", "r²SCAN": 284.7, "RPBE": 284.71, "PBEsol": 284.9}], "agreement": {"margin": 0.1, "all methods": {"on_each_member's_sign": {"agree": 2, "disagree": 0}, "on_each_pair's_order": {"agree": 1, "disagree": 0}}, "RPBE against r²SCAN": {"on_each_member's_sign": {"agree": 2, "disagree": 0}, "on_each_pair's_order": {"agree": 1, "disagree": 0}, "mean_difference": 0.0, "mean_absolute_difference_as_percent_of_the_mean_size": 0.0, "mean_absolute_difference_in_changes_between_members_as_percent_of_their_mean_size": 3.6}, "PBEsol against r²SCAN": {"on_each_member's_sign": {"agree": 2, "disagree": 0}, "on_each_pair's_order": {"agree": 1, "disagree": 0}, "mean_difference": 0.08, "mean_absolute_difference_as_percent_of_the_mean_size": 0.0, "mean_absolute_difference_in_changes_between_members_as_percent_of_their_mean_size": 43.6}}}, {"quantity": "shift from free Ta(NMe2)5's C bonded to 3 H and N, in eV", "methods_and_checks": ["Plane-wave PAW DFT in VASP 6.6.1, as the difference of total energies with and without a core hole, corrected on a surface for the hole's periodic images. Each functional takes the same structure, which r²SCAN+rVV10 in our DFT code relaxed, mostly from a learned potential's proposal. Each element's binding energies are tied to one measured line, so the functionals' agreement on their size shows little, and it's their changes between members that test them. The runs have a frozen core, and on our test molecules r²SCAN's 2p shifts of Al, Si, P and S were on average 6 to 7% larger than all-electron PySCF's, by up to 0.6 eV, and some metals' were off by as large a share or more. A small shift whose initial- and final-state parts nearly cancel can be off by a larger one. A member with unlike atoms of an element gives the sort that its note names. Unless the quantity names an element, that atom can be of another element from one member to the next, as the one that binds comes first. Outside metals each face has its own zero, its vacuum level, so a change of binding energy between faces includes that of their potentials, and spectra wouldn't show it as it stands. Members can differ in their site and coverage, and their own records have the known errors."], "members": [{"member": "Mo(110), with half a layer of O in threefold hollows (2×1)", "note": "1s of C in C2H6N, bonded to 3 H and N; the mean of 1 at -0.36 and 1 at -0.30 in r²SCAN; counted from free Ta(NMe2)5's C bonded to 3 H and N; its sort is unchecked against measurements", "r²SCAN": -0.33, "RPBE": -0.45, "PBEsol": -0.28}, {"member": "Ir(111), with a quarter layer of O in fcc hollows (2×2)", "note": "1s of C in C10H28N5Ta, bonded to N, and to 3 Ir of the surface; counted from free Ta(NMe2)5's C bonded to 3 H and N; its sort is unchecked against measurements", "r²SCAN": -0.26, "RPBE": -0.41, "PBEsol": -0.01}], "agreement": {"margin": 0.1, "all methods": {"on_each_member's_sign": {"agree": 1, "disagree": 0, "too_close_to_tell": 1}, "on_each_pair's_order": {"agree": 0, "disagree": 0, "too_close_to_tell": 1}}, "RPBE against r²SCAN": {"on_each_member's_sign": {"agree": 2, "disagree": 0}, "on_each_pair's_order": {"agree": 0, "disagree": 0, "too_close_to_tell": 1}, "mean_difference": -0.135, "mean_absolute_difference_as_percent_of_the_mean_size": 45.8, "mean_absolute_difference_in_changes_between_members_as_percent_of_their_mean_size": null}, "PBEsol against r²SCAN": {"on_each_member's_sign": {"agree": 1, "disagree": 0, "too_close_to_tell": 1}, "on_each_pair's_order": {"agree": 0, "disagree": 0, "too_close_to_tell": 1}, "mean_difference": 0.15, "mean_absolute_difference_as_percent_of_the_mean_size": 50.8, "mean_absolute_difference_in_changes_between_members_as_percent_of_their_mean_size": null}}}, {"quantity": "shift from the substrate's own line, of a surface atom that the species has changed, in eV", "methods_and_checks": ["Plane-wave PAW DFT in VASP 6.6.1, as the difference of total energies with and without a core hole, corrected on a surface for the hole's periodic images. Each functional takes the same structure, which r²SCAN+rVV10 in our DFT code relaxed, mostly from a learned potential's proposal. Each element's binding energies are tied to one measured line, so the functionals' agreement on their size shows little, and it's their changes between members that test them. The runs have a frozen core, and on our test molecules r²SCAN's 2p shifts of Al, Si, P and S were on average 6 to 7% larger than all-electron PySCF's, by up to 0.6 eV, and some metals' were off by as large a share or more. A small shift whose initial- and final-state parts nearly cancel can be off by a larger one. A member with unlike atoms of an element gives the sort that its note names. Unless the quantity names an element, that atom can be of another element from one member to the next, as the one that binds comes first. Outside metals each face has its own zero, its vacuum level, so a change of binding energy between faces includes that of their potentials, and spectra wouldn't show it as it stands. Members can differ in their site and coverage, and their own records have the known errors."], "members": [{"member": "Mo(110), with half a layer of O in threefold hollows (2×1)", "note": "3d5/2 of surface Mo bonded to 2 O and 10 Mo, and to N of the species; its sort is unchecked against measurements", "r²SCAN": 0.42, "RPBE": 0.38, "PBEsol": 0.37}, {"member": "Ir(111), with a quarter layer of O in fcc hollows (2×2)", "note": "4f7/2 of surface Ir bonded to H and 9 Ir, and to C of the species; its sort is unchecked against measurements", "r²SCAN": -0.56, "RPBE": -0.54, "PBEsol": -0.54}], "agreement": {"margin": 0.1, "all methods": {"on_each_member's_sign": {"agree": 2, "disagree": 0}, "on_each_pair's_order": {"agree": 1, "disagree": 0}}, "RPBE against r²SCAN": {"on_each_member's_sign": {"agree": 2, "disagree": 0}, "on_each_pair's_order": {"agree": 1, "disagree": 0}, "mean_difference": -0.01, "mean_absolute_difference_as_percent_of_the_mean_size": 6.1, "mean_absolute_difference_in_changes_between_members_as_percent_of_their_mean_size": 6.1}, "PBEsol against r²SCAN": {"on_each_member's_sign": {"agree": 2, "disagree": 0}, "on_each_pair's_order": {"agree": 1, "disagree": 0}, "mean_difference": -0.015, "mean_absolute_difference_as_percent_of_the_mean_size": 7.1, "mean_absolute_difference_in_changes_between_members_as_percent_of_their_mean_size": 7.1}}}]}